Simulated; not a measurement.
{"formula": "LaScGa", "space_group": "P4/nmm", "property": "a calculation that gave no result", "of": {"calculation": "magnetocrystalline anisotropy", "settings": {"functional": "r2SCAN", "self-consistent": false}}, "method": {"name": "magnetocrystalline anisotropy, for the crystal as relaxed in r²SCAN", "program": "dft"}, "notes": ["The remaining notes are on the crystal's structure and ground state.", "r²SCAN can give a metal moments that are too large, or that the real one lacks, and can choose the wrong order."], "structure": {"origin_choice": 2, "cell": {"a": 4.638, "c": 7.466}, "sites": [["La", "2c", 0.25, 0.25, 0.353], ["Sc", "2a", 0.75, 0.25, 0], ["Ga", "2c", 0.25, 0.25, 0.7798]], "relaxed_in": "r²SCAN", "starting_structure": "a calculated one from the Alexandria database"}, "ground_state": {"method": "r²SCAN", "program": "dft", "energy_above_hull_meV_per_atom": 0, "magnetic_order": "ferromagnetic"}, "notes_on_the_results": {"notes": ["The anisotropy is not settled, since the spins' response to spin–orbit coupling could not be solved."]}, "run_times": {"this_calculation": ["r²SCAN single point with force-theorem magnetic anisotropy, stopped by an error (6 atoms, 256 k-points, spin-polarised): 21 s on 16 vCPUs (AMD EPYC)."]}}